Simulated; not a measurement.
{"formula": "Lu2Co2Pb", "space_group": "Cmmm", "property": "orbital make-up of the electronic states", "method": {"name": "r²SCAN, with Löwdin's projections of the states", "program": "our DFT code", "known_error": "In our tests on 61 crystals, our DFT code and VASP agreed within 0.05 eV on a centre and 1 point on a share nine times in ten, but another choice of orbitals often changes a share by 10 to 60% of itself, and typically moves a centre by 0.1 eV, or by 0.3 for an early metal's d and 0.7 for a metal's p."}, "notes": ["Our DFT code projects the states on free atoms' orbitals, made orthogonal by Löwdin's method, and our own script averages over energy, so counts and shares are approximate.", "A shell's centre is the mean energy of the middle 80% of its filled states, over all its element's atoms, and its marks are the means around their 10% and 90% points. Its count includes its share of the bonds, so a formally empty shell has one too.", "Energies are from the Fermi level, and states are counted down to −12 eV, or −17 for Lu 5d, Pb 6s and Pb 6p. A shell may have gaps between its marks, so its centre is a mean and needn't be a level. Weight in a distant band can pull a mark far out, and the centre too.", "Densities of states are of both spins, and are converged to about 5%, except beside narrow peaks and in dips. Those at the Fermi level are averaged over about 0.1 eV, so beside a steep edge they take in its tail.", "The rest of the states lies in shells that aren't named, such as most elements' outer s, or in no orbital, as between the atoms. Most metals' empty p shells aren't projected on, so their neighbours' counts and shares take in part of that weight.", "The d shell of Lu is wide enough to take in part of the neighbours' states, so its weight in the filled states and at the Fermi level can be too high.", "r²SCAN puts Lu's filled 4f levels too high, so their centre is too shallow.", "These states are calculated without spin–orbit coupling, which would split Lu 4f and Pb 6p.", "The remaining notes are on the crystal's structure and ground state.", "r²SCAN puts the magnetic metals Cr, Fe and Co too low in energy beside many of their compounds, so one that has been made can seem unstable, most of all where that element is among its competing phases.", "r²SCAN can give a metal moments that are too large, or that the real one lacks, and can choose the wrong order."], "structure": {"cell": {"a": 3.79, "b": 13.811, "c": 3.855}, "sites": [["Lu", "4i", 0, 0.1396, 0], ["Co", "4j", 0, 0.2919, 0.5], ["Pb", "2c", 0.5, 0, 0.5]], "relaxed_in": "r²SCAN", "starting_structure": "a calculated one, made by putting other elements into a structure from the Materials Project or the Crystallography Open Database and relaxing it with the learned potential PET-OMat"}, "values": {"filled_shells": {"Lu 5d": {"electrons_per_atom": 2.2, "centre_eV": -2.4, "lower_mark_eV": -6.0, "upper_mark_eV": -0.6}, "Lu 4f": {"electrons_per_atom": 14.0, "centre_eV": -4.94, "lower_mark_eV": -5.0, "upper_mark_eV": -4.9}, "Co 3d": {"electrons_per_atom": 7.8, "centre_eV": -2.39, "lower_mark_eV": -4.0, "upper_mark_eV": -0.9}, "Pb 6s": {"electrons_per_atom": 1.5, "centre_eV": -9.05, "lower_mark_eV": -10.1, "upper_mark_eV": -5.2}, "Pb 6p": {"electrons_per_atom": 3.0, "centre_eV": -2.5, "lower_mark_eV": -5.0, "upper_mark_eV": -0.6}}, "states_at_the_fermi_level_per_eV_per_atom": 0.26, "mean_states_per_eV_per_atom_in_ranges_from_the_fermi_level": {"−1.5 to 0 eV": 0.81, "−0.3 to 0 eV": 0.32, "0 to 0.3 eV": 0.28, "0 to 1.5 eV": 0.76}, "shares_at_the_fermi_level_percent": {"Lu 5d": 36, "Co 3d": 27, "Pb 6p": 23, "Pb 6s": 1, "the rest": 13}, "states_at_the_fermi_level_per_eV_per_atom_of_its_element": {"Lu 5d": 0.23, "Lu 4f": 0.001, "Co 3d": 0.17, "Pb 6s": 0.014, "Pb 6p": 0.29}}, "ground_state": {"method": "r²SCAN", "program": "our DFT code", "energy_above_hull_meV_per_atom": 24, "magnetic_order": "antiferromagnetic"}, "notes_on_the_results": {"notes": ["Within 1.5 eV of the Fermi level the density of states, per eV and atom and averaged over about 0.1 eV, is highest (1.32) at −0.90 eV. Within 1.5 eV of the Fermi level it is lowest (0.26) at +0.10 eV."]}, "run_times": {"this_property": ["Our DFT code, r²SCAN single point with density of states (10 atoms, 500 k-points, 2,916-point k-mesh for the density of states, spin-polarised): 2.0 min on 16 vCPUs (Intel Xeon)."]}}